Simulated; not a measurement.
{"formula": "Li6CrO5Br", "space_group": "I-4m2", "property": "magnetic ground state among collinear orders", "method": {"name": "r²SCAN+U (U = 1 eV on Cr)", "program": "dft", "known_error": "On oxides and halides with a U in our tests, it told rightly whether a magnet has a net moment or is an antiferromagnet in 158 of 184, missed measured ordered moments by 0.3 μB on average, and gave an order to 10 of 11 that really have none. Its competing phases and elements may have used any of our builds. Put on one zero, their energies agreed within 0.13 meV per atom in nine of ten, but about one magnetic run in fifty ended in another state."}, "notes": ["The moments are spins alone, and a site's is that within a sphere whose radius is about 0.4 of its atom's shortest bond.", "With a U, an order of the d orbitals can distort a crystal far more than it really does."], "caution": "Some of these results are doubtful; see the notes after them.", "structure": {"cell": {"a": 5.96, "c": 8.413}, "sites": [["Li", "4e", 0, 0, 0.2349], ["Li", "8g", 0.2317, 0.2317, 0], ["Cr", "2c", 0, 0.5, 0.25], ["Br", "2d", 0, 0.5, 0.75], ["O", "2a", 0, 0, 0], ["O", "8i", 0.2706, 0, 0.6308]], "relaxed_in": "r²SCAN+U (U = 1 eV on Cr)", "starting_structure": "a calculated one, made by putting other elements into a structure from the Materials Project or the Crystallography Open Database and relaxing it with the learned potential PET-OMat"}, "values": {"magnetic_order": "ferromagnetic", "kind_of_order_is_decided_in_this_method": false, "net_moment_μB_per_formula_unit": 1.0, "magnetisation_T": 0.078, "site_moments_μB": {"Cr": 0.78}, "list_of_orders": [{"order": "parallel spins", "energy_meV_per_magnetic_atom": 0}, {"order": "spins opposed in 2/3 of the Cr–Cr pairs at 5.96 Å", "energy_meV_per_magnetic_atom": 0.1}, {"order": "spins opposed in half of the Cr–Cr pairs at 5.96 Å", "energy_meV_per_magnetic_atom": 0.4}, {"order": "no moments", "energy_meV_per_magnetic_atom": 662}]}, "ground_state": {"method": "r²SCAN+U", "program": "dft", "energy_above_hull_meV_per_atom": 7}, "notes_on_the_results": {"notes": ["By their coarse meshes of k-points, the list's energies can be several meV off.", "The lowest orders that were compared lie within 1 meV per magnetic atom of each other, so in this method the crystal would order only below about 10 K, if at all, unless other pairs of spins couple more strongly.", "The crystal's structure is within 0.1 Å of space group F-43m.", "The crystal's relaxation began in space group F-43m with 13 atoms in the primitive cell, and didn't keep that symmetry.", "The magnetic order is undecided, since the lowest states are too close to rank with confidence. One of them has opposed spins and no net moment, and the values are for another.", "This is the lowest state found from five collinear starts. The list's distances and energies, per Cr, are from rougher runs with fewer k-points, on the structure relaxed from parallel spins. With the full k-points, and relaxed only where that promised a gain, the best other state lies 0.1 meV per Cr higher. The gap depends on the order: in r²SCAN+U and on the same k-points, another state, with opposed spins and no net moment, has a gap that is 0.08 eV wider. In the rougher runs, an opposed order at +0.4 meV per Cr has a gap in r²SCAN+U that is 0.14 eV wider than parallel spins'. In the list, the state at +662 is a metal.", "The electrons with a U may settle in several states, and this is the lowest that a search found in this cell. The orbitals with a U have less symmetry than the starting structure, and the atoms were free to follow. A run that starts from free atoms' orbitals, with high parallel spins, ends instead in a metal. That lies 11 meV per atom above the lowest state that a search of the orbitals finds, with both on a starting guess that a learned potential had relaxed and DFT hadn't.", "In our tests on oxides of tetravalent or pentavalent Cr, so narrow a gap in r²SCAN with a U was typically a quarter of HSE06's. So it may be several times too narrow, though the only one that we could set against measurement was too wide."]}}